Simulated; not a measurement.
{"formula": "TlCaGeBr5", "space_group": "C2/c", "property": "electric field gradients and quadrupole couplings", "method": {"name": "r²SCAN+rVV10", "program": "dft", "known_error": "In our tests on 74 crystals, 83 quadrupole couplings of various elements lay typically 10% from the measured ones, and within 25% four times in five, though small ones can be far off."}, "notes": ["The gradients are for atoms at rest. Vzz is the tensor's principal value of largest size. A coupling is the size of eQVzz/h, for the isotope's tabulated quadrupole moment Q (Stone, IAEA, INDC(NDS)-0833, 2021). A site's number counts its element's sites in the structure's order.", "Spin–orbit coupling is left out, which can move the gradients at and beside Tl. In our tests it moved some heavy elements' by next to nothing, and Bi's in Bi₂Se₃ by over half.", "We haven't compared a gradient at Tl with measurement, so the known error doesn't cover it.", "The remaining notes are on the crystal's structure and ground state.", "Without spin–orbit coupling, the gap in r²SCAN+rVV10 of a halide of Tl or Pb is typically about 10% too narrow.", "With spin–orbit coupling a gap in r²SCAN+rVV10 is usually too narrow, so it needn't be nearer the real one than the gap without."], "structure": {"cell": {"a": 10.219, "b": 11.342, "c": 10.321, "beta": 113.86}, "sites": [["Tl", "4e", 0, 0.0797, 0.25], ["Ca", "4c", 0.25, 0.25, 0], ["Ge", "4e", 0, 0.4914, 0.25], ["Br", "4e", 0, 0.7959, 0.25], ["Br", "8f", 0.021, 0.338, 0.0793], ["Br", "8f", 0.2079, 0.0149, 0.083]], "relaxed_in": "r²SCAN+rVV10", "starting_structure": "a calculated one from the Alexandria database"}, "values": {"sites": {"Tl": {"Vzz_1e21_V_per_m2": 8.73, "asymmetry": 0.02}, "Ca": {"Vzz_1e21_V_per_m2": 1.86, "asymmetry": 0.45, "isotope": "43Ca", "quadrupole_coupling_size_MHz": 1.83, "highest_NQR_line_MHz": 0.384}, "Ge": {"Vzz_1e21_V_per_m2": -3.87, "asymmetry": 0.19, "isotope": "73Ge", "quadrupole_coupling_size_MHz": 18.4, "highest_NQR_line_MHz": 3.05}, "Br1": {"Vzz_1e21_V_per_m2": -11.0, "asymmetry": 0.56, "Vzz_axis": "at 84° to its shortest bond (to Ca)", "isotope": "79Br", "quadrupole_coupling_size_MHz": 82.1, "highest_NQR_line_MHz": 43.2}, "Br2": {"Vzz_1e21_V_per_m2": 27.2, "asymmetry": 0.09, "Vzz_axis": "towards a neighbouring Ge", "isotope": "79Br", "quadrupole_coupling_size_MHz": 203, "highest_NQR_line_MHz": 102}, "Br3": {"Vzz_1e21_V_per_m2": 10.3, "asymmetry": 0.07, "Vzz_axis": "towards a neighbouring Ge", "isotope": "79Br", "quadrupole_coupling_size_MHz": 77.2, "highest_NQR_line_MHz": 38.6}}}, "ground_state": {"method": "r²SCAN+rVV10", "program": "dft", "energy_above_hull_meV_per_atom": 66, "magnetic_order": "none"}, "notes_on_the_results": {"notes": ["By Löwdin's projections, Br1's p orbital along the axis of Vzz holds 1.90 electrons, and the two across it 1.79 each on average; Br2's p orbital along the axis of Vzz holds 1.58 electrons, and the two across it 1.88 each on average; Br3's p orbital along the axis of Vzz holds 1.70 electrons, and the two across it 1.84 each on average. These counts move charge from anions to cations, so they compare only between sites with like neighbours, and to about 0.03 electron. In our tests such counts followed large changes of a gradient, but not always those of about 10%."]}, "run_times": {"this_property": ["r²SCAN+rVV10 single point with electric field gradients (16 atoms, 96 k-points): 19 s on 16 vCPUs (Intel Xeon).", "r²SCAN+rVV10 single point (16 atoms, 96 k-points): 21 s on 16 vCPUs (Intel Xeon).", "Together these used 11 vCPU-minutes."]}}